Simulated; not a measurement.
{"formula": "Sc4Mg3Co2", "space_group": "P2/m", "property": "electric field gradients and quadrupole couplings", "method": {"name": "r²SCAN", "program": "dft", "known_error": "In our tests on 74 crystals, none a known magnet or with a U, 83 quadrupole couplings lay typically 10% from the measured ones, but small ones can be far off, and in four salts with nearly degenerate d orbitals Fe's Mössbauer splittings were mostly 1.6 to 3 times too large."}, "notes": ["The gradients are for atoms at rest. Vzz is the tensor's principal value of largest size. A coupling is the size of eQVzz/h, for the isotope's tabulated quadrupole moment Q (Stone, IAEA, INDC(NDS)-0833, 2021). A site's number counts its element's sites in the structure's order.", "The gradients are those of the magnetic state, whose order, uneven filling of the orbitals or slight distortion can give a site a gradient or an asymmetry that the structure's symmetry forbids. Where it makes a site's atoms differ, the largest is given. An NQR line leaves out the hyperfine field of that order, which would split it.", "The remaining notes are on the crystal's structure and ground state.", "r²SCAN puts the magnetic metals Cr, Fe and Co too low in energy beside many of their compounds, so one that has been made can seem unstable, most of all where that element is among its competing phases.", "r²SCAN can give a metal moments that are too large, or that the real one lacks, and can choose the wrong order."], "caution": "Some of these results are doubtful; see the notes after them.", "values": {"sites": {"Sc1": {"Vzz_1e21_V_per_m2": 1.76, "asymmetry": 0.21, "Vzz_axis": "at 87° to its shortest bond (to Co)", "isotope": "45Sc", "quadrupole_coupling_size_MHz": 9.34, "highest_NQR_line_MHz": 1.99}, "Sc2": {"Vzz_1e21_V_per_m2": -1.57, "asymmetry": 0.97, "Vzz_axis": "along b", "isotope": "45Sc", "quadrupole_coupling_size_MHz": 8.34, "highest_NQR_line_MHz": 1.61}, "Mg1": {"Vzz_1e21_V_per_m2": -1.51, "asymmetry": 0.32, "isotope": "25Mg", "quadrupole_coupling_size_MHz": 7.25, "highest_NQR_line_MHz": 2.13}, "Mg2": {"Vzz_1e21_V_per_m2": -0.71, "asymmetry": 0.81, "isotope": "25Mg", "quadrupole_coupling_size_MHz": 3.43, "highest_NQR_line_MHz": 0.936}, "Co": {"Vzz_1e21_V_per_m2": 3.01, "asymmetry": 0.97, "isotope": "59Co", "quadrupole_coupling_size_MHz": 30.6, "highest_NQR_line_MHz": 5.89}}}, "structure": {"cell": {"a": 7.363, "b": 3.364, "c": 7.918, "beta": 109.78}, "sites": [["Sc", "2m", 0.0983, 0, 0.7203], ["Sc", "2m", 0.3971, 0, 0.1699], ["Mg", "1b", 0, 0.5, 0], ["Mg", "2n", 0.2917, 0.5, 0.4935], ["Co", "2n", 0.3475, 0.5, 0.8904]], "relaxed_in": "r²SCAN", "starting_structure": "a calculated one, made by putting other elements into a structure from the Materials Project or the Crystallography Open Database and relaxing it with the learned potential PET-OMat"}, "ground_state": {"method": "r²SCAN", "program": "dft", "energy_above_hull_meV_per_atom": 85, "magnetic_order": "antiferromagnetic", "kind_of_order_is_decided_in_this_method": false}, "notes_on_the_results": {"notes": ["At Mg1, Mg2 and Co, a coarser mesh of k-points may change the gradient by up to a quarter, or by 0.04 × 10²¹ V/m² where it is small.", "Where the asymmetry is near 1, Vzz's sign and axis say little.", "The remaining notes are on the crystal's structure and ground state.", "The magnetic order is undecided, since the lowest states are too close to rank with confidence."]}, "run_times": {"this_property": ["r²SCAN single point with electric field gradients, 2 runs (18 atoms, spin-polarised): 68 s (264 k-points) and 1.7 min (546 k-points) on 16 vCPUs (AMD EPYC)."]}}